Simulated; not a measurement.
{"material": "Ge/Si₀.₁₅₆₂₅Ge₀.₈₄₃₇₅ on Ge₀.₉₀₆₂₅Sn₀.₀₉₃₇₅(001)", "family": "junctions of silicon, germanium and tin", "design": {"substrate": "Ge0.90625Sn0.09375", "face": "001", "first": "Ge", "second": "Si0.15625Ge0.84375"}, "junction": "Ge/Si₀.₁₅₆₂₅Ge₀.₈₄₃₇₅ on Ge₀.₉₀₆₂₅Sn₀.₀₉₃₇₅(001)", "substrate": "Ge0.90625Sn0.09375", "face": "001", "method": "VASP. Each layer is strained to the substrate's lattice and relaxed in r²SCAN+rVV10. Its band edges are HSE06's, plus the shift that spin–orbit coupling gives the valence edge in r²SCAN. A superlattice of the two, relaxed in r²SCAN, lines them up. An alloy's conduction edge is the centre of its lowest unfolded valley. Its valence edge comes from the centre of its cell's three top levels, split again by the standard three-band formula, with its parents' calculated splitting under this strain and the cell's own strength of spin–orbit coupling.", "check_against_measurements": {"summary": "Against 19 measured junctions on (001), the barrier for holes missed by 0.10 eV on average, which passed narrowly. Most were measured by only one laboratory each, 17 have pure silicon as one side, and only three differ in tin, by up to 10%. The four barriers for electrons all join silicon to alloys with at most 35% germanium, so those in germanium-rich or tin alloys are unchecked, as are junctions of germanium with its tin alloys, the (110) face and the gaps.", "properties": {"barrier for holes": {"bar": "met", "least_change_taken_as_resolved": "0.2 eV"}, "barrier for electrons": {"bar": "missed, with only four measured junctions against the six needed, though those were 0.05 eV off on average", "least_change_taken_as_resolved": "0.2 eV"}}}, "limits": "The atoms are at rest and the interfaces abrupt. Each layer is taken as coherent and uniform, whether or not it could be grown so. This method's gaps are mostly too small, by up to about 0.3 eV in cubic III–V compounds, 0.5 in cubic II–VI ones and 0.9 in ZnO, so it can close a narrow gap that is really open. Against the centre of the top levels in cells of 256 atoms, in r²SCAN without spin–orbit coupling, an alloy's valence edge was mostly within 0.04 eV, but up to 0.12 too low in alloys of very unlike anions, whose highest, partly localised level lay up to 0.18 above it. The small cell also mixes the valleys, so the conduction edge can lie 0.3 eV above the cell's lowest level, and is then uncertain by about 0.1.", "definition": "A barrier is the step in energy that a carrier meets in passing from the first layer into the second, as the mean of the superlattice's two interfaces. For electrons it is the second layer's conduction edge less the first's, and for holes the first layer's valence edge less the second's.", "barriers_eV": {"HSE06": {"electrons": 0.026, "holes": 0.065}, "HSE06 with spin–orbit coupling": {"electrons": 0.026, "holes": 0.083}}, "alignment_as_calculated": "of type I, with both carriers in the first layer, though its smaller barrier is near enough to zero for the method's error to change the type", "first_layer": {"material": "Ge", "cell": "four atoms", "unstrained_a_by_Vegards_law_A": 5.65, "mean_strain_in_plane_percent": 1.47, "strain_along_growth_axis_percent": -1.0, "mean_tensile_stress_in_plane_GPa": 1.9, "mean_bond_lengths_A": {"Ge–Ge": 2.462}, "band_gap_eV": {"HSE06": 0.558, "HSE06 with spin–orbit coupling": 0.506}, "HSE06_valleys_above_conduction_edge_eV": {"Γ": [-0.0], "L": [0.04, 0.04, 0.04, 0.04], "Δ": [0.46, 0.46, 0.23], "X": [0.65, 0.65, 0.45]}, "r2SCAN_splitting_of_top_two_valence_bands_eV": 0.152, "structure_before_relaxing": {"cell_A": [[4.054, 0.0, 0.0], [0.0, 4.054, 0.0], [0.0, 0.0, 5.573]], "symbols": ["Ge", "Ge", "Ge", "Ge"], "positions_A": [[0.0, 0.0, 0.697], [2.027, 0.0, 2.09], [2.027, 2.027, 3.483], [0.0, 2.027, 4.876]]}, "structure_after_relaxing": {"cell_A": [[4.054, 0.0, 0.0], [0.0, 4.054, 0.0], [0.0, 0.0, 5.593]], "symbols": ["Ge", "Ge", "Ge", "Ge"], "positions_A": [[0.0, -0.0, 0.699], [2.027, 0.0, 2.098], [2.027, 2.027, 3.496], [-0.0, 2.027, 4.894]]}}, "second_layer": {"material": "Si0.15625Ge0.84375", "cell": "one special quasirandom structure of 32 atoms", "unstrained_a_by_Vegards_law_A": 5.616, "mean_strain_in_plane_percent": 2.08, "strain_along_growth_axis_percent": -1.64, "mean_tensile_stress_in_plane_GPa": 3.0, "mean_bond_lengths_A": {"Ge–Ge": 2.465, "Si–Ge": 2.426, "Si–Si": 2.387}, "band_gap_eV": {"HSE06": 0.65, "HSE06 with spin–orbit coupling": 0.615}, "HSE06_valleys_above_conduction_edge_eV": {"Δ": [0.35, 0.35, 0.0], "L": [0.04, 0.05, 0.03, 0.04], "X": [0.47, 0.48, 0.17], "Γ": [0.27]}, "splitting_of_top_two_valence_bands_from_its_parents_under_this_strain_eV": 0.226, "small_cells_own_highest_level_above_the_valence_edge_eV": 0.001, "structure_before_relaxing": {"cell_A": [[8.108, 0.0, 0.0], [0.0, 8.108, 0.0], [0.0, 0.0, 11.016]], "symbols": ["Si", "Ge", "Ge", "Ge", "Si", "Ge", "Ge", "Ge", "Ge", "Ge", "Ge", "Ge", "Si", "Ge", "Ge", "Ge", "Ge", "Ge", "Si", "Si", "Ge", "Ge", "Ge", "Ge", "Ge", "Ge", "Ge", "Ge", "Ge", "Ge", "Ge", "Ge"], "positions_A": [[0.0, 0.0, 0.689], [2.027, 0.0, 2.066], [2.027, 2.027, 3.443], [0.0, 2.027, 4.82], [0.0, 0.0, 6.197], [2.027, 0.0, 7.574], [2.027, 2.027, 8.951], [0.0, 2.027, 10.328], [0.0, 4.054, 0.689], [2.027, 4.054, 2.066], [2.027, 6.081, 3.443], [0.0, 6.081, 4.82], [0.0, 4.054, 6.197], [2.027, 4.054, 7.574], [2.027, 6.081, 8.951], [0.0, 6.081, 10.328], [4.054, 0.0, 0.689], [6.081, 0.0, 2.066], [6.081, 2.027, 3.443], [4.054, 2.027, 4.82], [4.054, 0.0, 6.197], [6.081, 0.0, 7.574], [6.081, 2.027, 8.951], [4.054, 2.027, 10.328], [4.054, 4.054, 0.689], [6.081, 4.054, 2.066], [6.081, 6.081, 3.443], [4.054, 6.081, 4.82], [4.054, 4.054, 6.197], [6.081, 4.054, 7.574], [6.081, 6.081, 8.951], [4.054, 6.081, 10.328]]}, "structure_after_relaxing": {"cell_A": [[8.108, 0.0, 0.0], [0.0, 8.108, 0.0], [0.0, 0.0, 11.047]], "symbols": ["Si", "Ge", "Ge", "Ge", "Si", "Ge", "Ge", "Ge", "Ge", "Ge", "Ge", "Ge", "Si", "Ge", "Ge", "Ge", "Ge", "Ge", "Si", "Si", "Ge", "Ge", "Ge", "Ge", "Ge", "Ge", "Ge", "Ge", "Ge", "Ge", "Ge", "Ge"], "positions_A": [[-0.005, 0.009, 0.705], [1.999, 0.005, 2.061], [2.043, 2.022, 3.48], [-0.028, 2.027, 4.857], [-0.004, 0.005, 6.208], [2.003, 0.009, 7.56], [2.014, 2.023, 8.969], [0.0, 1.999, 10.382], [-0.004, 4.046, 0.705], [2.027, 4.05, 2.084], [2.015, 6.085, 3.459], [-0.001, 6.08, 4.879], [-0.004, 4.049, 6.209], [1.998, 4.045, 7.566], [2.018, 6.085, 8.963], [-0.005, 6.109, 10.387], [4.058, 0.004, 0.695], [6.107, 0.032, 2.085], [6.066, 2.023, 3.48], [4.08, 2.022, 4.805], [4.059, 0.031, 6.185], [6.106, 0.004, 7.566], [6.095, 2.023, 8.97], [4.054, 2.026, 10.343], [4.057, 4.05, 0.695], [6.08, 4.022, 2.106], [6.092, 6.084, 3.459], [4.054, 6.085, 4.826], [4.059, 4.022, 6.185], [6.111, 4.05, 7.573], [6.09, 6.085, 8.963], [4.058, 6.081, 10.348]]}}, "superlattice_before_relaxing": {"cell_A": [[8.108, 0.0, 0.0], [0.0, 8.108, 0.0], [0.0, 0.0, 33.351]], "symbols": ["Ge", "Ge", "Ge", "Ge", "Ge", "Ge", "Ge", "Ge", "Ge", "Ge", "Ge", "Ge", "Ge", "Ge", "Ge", "Ge", "Ge", "Ge", "Ge", "Ge", "Ge", "Ge", "Ge", "Ge", "Ge", "Ge", "Ge", "Ge", "Ge", "Ge", "Ge", "Ge", "Ge", "Ge", "Ge", "Ge", "Ge", "Ge", "Ge", "Ge", "Ge", "Ge", "Ge", "Ge", "Ge", "Ge", "Ge", "Ge", "Si", "Ge", "Ge", "Ge", "Si", "Ge", "Ge", "Ge", "Ge", "Ge", "Ge", "Ge", "Si", "Ge", "Ge", "Ge", "Ge", "Ge", "Si", "Si", "Ge", "Ge", "Ge", "Ge", "Ge", "Ge", "Ge", "Ge", "Ge", "Ge", "Ge", "Ge", "Si", "Ge", "Ge", "Ge", "Ge", "Ge", "Ge", "Ge", "Ge", "Ge", "Si", "Si", "Ge", "Ge", "Ge", "Ge"], "positions_A": [[0.0, 0.0, 0.699], [2.027, 0.0, 2.098], [2.027, 2.027, 3.496], [0.0, 2.027, 4.894], [0.0, 0.0, 6.293], [2.027, 0.0, 7.691], [2.027, 2.027, 9.089], [0.0, 2.027, 10.488], [0.0, 0.0, 11.886], [2.027, 0.0, 13.284], [2.027, 2.027, 14.683], [0.0, 2.027, 16.081], [0.0, 4.054, 0.699], [2.027, 4.054, 2.098], [2.027, 6.081, 3.496], [0.0, 6.081, 4.894], [0.0, 4.054, 6.293], [2.027, 4.054, 7.691], [2.027, 6.081, 9.089], [0.0, 6.081, 10.488], [0.0, 4.054, 11.886], [2.027, 4.054, 13.284], [2.027, 6.081, 14.683], [0.0, 6.081, 16.081], [4.054, 0.0, 0.699], [6.081, 0.0, 2.098], [6.081, 2.027, 3.496], [4.054, 2.027, 4.894], [4.054, 0.0, 6.293], [6.081, 0.0, 7.691], [6.081, 2.027, 9.089], [4.054, 2.027, 10.488], [4.054, 0.0, 11.886], [6.081, 0.0, 13.284], [6.081, 2.027, 14.683], [4.054, 2.027, 16.081], [4.054, 4.054, 0.699], [6.081, 4.054, 2.098], [6.081, 6.081, 3.496], [4.054, 6.081, 4.894], [4.054, 4.054, 6.293], [6.081, 4.054, 7.691], [6.081, 6.081, 9.089], [4.054, 6.081, 10.488], [4.054, 4.054, 11.886], [6.081, 4.054, 13.284], [6.081, 6.081, 14.683], [4.054, 6.081, 16.081], [8.103, 0.009, 17.485], [1.999, 0.005, 18.841], [2.043, 2.022, 20.26], [8.08, 2.027, 21.637], [8.104, 0.005, 22.988], [2.003, 0.009, 24.34], [2.014, 2.023, 25.749], [0.0, 1.999, 27.162], [8.103, 4.046, 17.485], [2.027, 4.05, 18.865], [2.015, 6.085, 20.239], [8.107, 6.08, 21.659], [8.104, 4.049, 22.989], [1.998, 4.045, 24.347], [2.018, 6.085, 25.743], [8.103, 6.109, 27.167], [4.058, 0.004, 17.475], [6.107, 0.032, 18.865], [6.066, 2.023, 20.26], [4.08, 2.022, 21.585], [4.059, 0.031, 22.965], [6.106, 0.004, 24.346], [6.095, 2.023, 25.75], [4.054, 2.026, 27.123], [4.057, 4.05, 17.475], [6.08, 4.022, 18.887], [6.092, 6.084, 20.239], [4.054, 6.085, 21.606], [4.059, 4.022, 22.965], [6.111, 4.05, 24.353], [6.09, 6.085, 25.744], [4.058, 6.081, 27.128], [8.103, 0.009, 28.533], [1.999, 0.005, 29.888], [2.043, 2.022, 31.308], [8.08, 2.027, 32.684], [8.103, 4.046, 28.533], [2.027, 4.05, 29.912], [2.015, 6.085, 31.286], [8.107, 6.08, 32.707], [4.058, 0.004, 28.522], [6.107, 0.032, 29.913], [6.066, 2.023, 31.308], [4.08, 2.022, 32.633], [4.057, 4.05, 28.523], [6.08, 4.022, 29.934], [6.092, 6.084, 31.286], [4.054, 6.085, 32.654]]}, "superlattice_after_relaxing": {"cell_A": [[8.108, 0.0, 0.0], [0.0, 8.108, 0.0], [0.0, 0.0, 33.351]], "symbols": ["Ge", "Ge", "Ge", "Ge", "Ge", "Ge", "Ge", "Ge", "Ge", "Ge", "Ge", "Ge", "Ge", "Ge", "Ge", "Ge", "Ge", "Ge", "Ge", "Ge", "Ge", "Ge", "Ge", "Ge", "Ge", "Ge", "Ge", "Ge", "Ge", "Ge", "Ge", "Ge", "Ge", "Ge", "Ge", "Ge", "Ge", "Ge", "Ge", "Ge", "Ge", "Ge", "Ge", "Ge", "Ge", "Ge", "Ge", "Ge", "Si", "Ge", "Ge", "Ge", "Si", "Ge", "Ge", "Ge", "Ge", "Ge", "Ge", "Ge", "Si", "Ge", "Ge", "Ge", "Ge", "Ge", "Si", "Si", "Ge", "Ge", "Ge", "Ge", "Ge", "Ge", "Ge", "Ge", "Ge", "Ge", "Ge", "Ge", "Si", "Ge", "Ge", "Ge", "Ge", "Ge", "Ge", "Ge", "Ge", "Ge", "Si", "Si", "Ge", "Ge", "Ge", "Ge"], "positions_A": [[-0.005, 0.007, 0.715], [2.033, 0.012, 2.095], [2.029, 2.028, 3.505], [0.001, 2.028, 4.9], [0.001, -0.003, 6.293], [2.027, -0.001, 7.696], [2.027, 2.028, 9.093], [0.001, 2.028, 10.492], [0.001, -0.001, 11.888], [2.026, -0.004, 13.288], [2.023, 2.022, 14.685], [-0.001, 1.998, 16.091], [-0.005, 4.047, 0.713], [2.036, 4.041, 2.09], [2.035, 6.08, 3.481], [0.003, 6.08, 4.883], [0.001, 4.057, 6.293], [2.026, 4.055, 7.695], [2.027, 6.08, 9.094], [0.0, 6.08, 10.491], [0.001, 4.055, 11.89], [2.02, 4.058, 13.299], [2.02, 6.086, 14.704], [-0.008, 6.111, 16.116], [4.06, 0.034, 0.689], [6.076, 0.006, 2.107], [6.079, 2.028, 3.507], [4.054, 2.027, 4.904], [4.053, -0.001, 6.298], [6.081, -0.002, 7.695], [6.081, 2.028, 9.093], [4.053, 2.03, 10.495], [4.053, -0.002, 11.889], [6.081, -0.001, 13.283], [6.084, 2.022, 14.684], [4.053, 2.026, 16.073], [4.061, 4.019, 0.676], [6.073, 4.048, 2.102], [6.073, 6.08, 3.495], [4.051, 6.081, 4.897], [4.053, 4.055, 6.298], [6.082, 4.056, 7.693], [6.081, 6.08, 9.094], [4.054, 6.078, 10.493], [4.053, 4.056, 11.902], [6.087, 4.055, 13.295], [6.087, 6.087, 14.69], [4.06, 6.082, 16.086], [8.101, 0.013, 17.474], [1.996, 0.008, 18.835], [2.041, 2.023, 20.257], [8.079, 2.027, 21.634], [8.104, 0.004, 22.983], [2.002, 0.008, 24.334], [2.012, 2.022, 25.744], [0.0, 1.999, 27.162], [8.101, 4.042, 17.474], [2.024, 4.048, 18.858], [2.012, 6.086, 20.231], [8.106, 6.081, 21.655], [8.104, 4.049, 22.984], [1.997, 4.045, 24.341], [2.016, 6.085, 25.739], [8.103, 6.109, 27.167], [4.058, 0.006, 17.475], [6.11, 0.035, 18.86], [6.067, 2.022, 20.258], [4.08, 2.022, 21.58], [4.059, 0.031, 22.959], [6.107, 0.004, 24.341], [6.096, 2.023, 25.745], [4.054, 2.026, 27.115], [4.059, 4.048, 17.475], [6.082, 4.019, 18.884], [6.095, 6.085, 20.232], [4.054, 6.085, 21.598], [4.059, 4.022, 22.959], [6.112, 4.05, 24.348], [6.091, 6.085, 25.74], [4.058, 6.081, 27.121], [8.104, 0.009, 28.534], [2.005, 0.005, 29.885], [2.052, 2.021, 31.307], [8.079, 2.026, 32.656], [8.103, 4.046, 28.537], [2.034, 4.049, 29.911], [2.025, 6.086, 31.286], [8.107, 6.081, 32.682], [4.058, 0.004, 28.513], [6.102, 0.031, 29.908], [6.057, 2.02, 31.305], [4.083, 2.019, 32.648], [4.058, 4.05, 28.514], [6.074, 4.021, 29.934], [6.083, 6.085, 31.285], [4.055, 6.088, 32.673]]}, "run_times": ["r²SCAN+rVV10 relaxation of a strained layer in VASP, 2 runs (4 to 32 atoms): 159 to 1,932 s each on 16 vCPUs (AMD EPYC, Intel Xeon).", "r²SCAN and HSE06 levels of a strained layer in VASP, 2 runs (4 to 32 atoms): 297 to 2,378 s each on 16 vCPUs (AMD EPYC, Intel Xeon).", "r²SCAN levels of a strained layer, without and with spin–orbit coupling, in VASP, 2 runs (4 to 32 atoms): 66 to 980 s each on 16 vCPUs (AMD EPYC).", "r²SCAN relaxation of the superlattice in VASP (96 atoms): 1,900 s on 60 vCPUs (AMD EPYC)."]}